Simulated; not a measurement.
{"formula": "K3BiPu2O9", "space_group": "Cm", "property": "relaxed structure and formation energy", "method": {"name": "r²SCAN", "program": "dft", "known_error": "On compounds of Pa to Cm in our tests, with or without rVV10, it missed over 50 measured formation enthalpies by 0.07 to 0.08 eV per atom and 147 volumes by 2.2% on average."}, "notes": ["A learned potential took the relaxation's first steps, and DFT finished it. No distortion of lower symmetry was looked for, except any that an order of spins or orbitals brings, so the crystal may be unstable against one.", "The values with spin–orbit coupling rest on a further run, with no atom moved and the spins started along c. All the others leave it out. With Pa to Cm we haven't tested the coupling's effect on the formation energy against measurement, and it can differ much between functionals and between programs.", "The hull is built from a list of measured and predicted phases of these elements, in the same method. Most of those were relaxed by a learned potential and then loosely by DFT, which in a few left the potential's cell as it was.", "In our tests the cohesive energies of Th to Cm missed by up to 1 eV per atom.", "Without spin–orbit coupling, which lowers free atoms of Tl, Pb, Bi and Po, the cohesive energy is too high.", "The density takes Pu's mass number as 244.", "A label such as K1 counts that element's sites, in the structure's order.", "Our list of phases has no other structure of this formula, so none was compared.", "A partly filled 5f shell has several states in r²SCAN, and a calculation can end in one that is up to 0.1 eV per atom above the lowest, with another gap and another ranking of the magnetic orders. An order of the 5f electrons can distort a crystal far more here than it really does: in our tests it strained a cubic one by 3.5%.", "The moments on plutonium are the spins alone, without the orbital moment, which opposes the spin and is usually as large or larger. The real moments on plutonium, and their order, may be quite different, or they may vanish.", "Plutonium has no stable isotope, so this crystal is radioactive.", "Its gap is called direct or indirect in the zone of the magnetic cell, which is twice as large as the crystal's primitive cell and folds its bands. r²SCAN puts the filled 5f levels of plutonium too high and the empty ones too low, so the real gap may be much wider than r²SCAN's, as it was by 1.5 to 2 eV in our tests of three dioxides.", "With spin–orbit coupling a gap in r²SCAN is usually too narrow, so it needn't be nearer the real one than the gap without.", "r²SCAN can choose the wrong magnetic order, or give one to a crystal that really has none."], "caution": "Some of these results are doubtful; see the notes after them.", "values": {"formation_energy_eV_per_atom": -2.305, "energy_above_hull_meV_per_atom": 33, "cohesive_energy_eV_per_atom": 4.76, "band_gap_eV": 0.86, "gap_is_direct": true, "least_direct_gap_eV": 0.86, "density_g_per_cm3": 6.52, "volume_Å3_per_atom": 16.28, "magnetic_order": "antiferromagnetic", "kind_of_order_is_decided_in_this_method": true, "net_moment_μB_per_formula_unit": 0.0, "formation_energy_with_spin_orbit_eV_per_atom": -2.335, "band_gap_with_spin_orbit_eV": 0.63, "dimensions_of_bonding": 3, "is_polar": true, "nearest_neighbours_Å": {"Pu–O": 1.86, "Bi–O": 2.09, "K–O": 2.88}, "neighbours": {"K1 and K3": "12 O at 2.88 to 3.31 Å [KO₁₂ cuboctahedron]", "K2": "12 O at 2.88 to 3.18 Å [KO₁₂ cuboctahedron]", "Bi": "6 O (3 at 2.09 to 2.16 and 3 at 2.51 to 2.70 Å)", "Pu1 and Pu2": "6 O at 1.86 to 2.40 Å [PuO₆ octahedron, uneven bonds]", "O1 and O5": "1 Pu at 1.86 to 1.93 Å, 1 Bi at 2.51 to 2.70 Å and 4 K at 2.88 to 3.23 Å", "O2 and O6": "1 Bi at 2.09 to 2.16 Å, 1 Pu at 2.10 to 2.17 Å and 4 K at 2.88 to 3.18 Å", "O3": "2 Pu at 1.91 and 2.40 Å (172° apart) and 4 K (1 at 2.93, 2 at 3.06 and 1 at 3.31 Å)", "O4": "2 Pu at 2.03 and 2.24 Å (175° apart) and 4 K at 2.96 to 3.23 Å"}, "shortest_distances_of_other_pairs_Å": {"K–Bi": 3.57, "K–Pu": 3.67}, "lowest_mixture_of_other_formulas": [{"formula": "K2Pu2O7", "space_group": "P-1", "share_of_atoms": 0.489, "formation_energy_eV_per_atom": -2.639, "structure_is_by_analogy": true}, {"formula": "K2PuO4", "space_group": "I4/mmm", "share_of_atoms": 0.311, "formation_energy_eV_per_atom": -2.475, "structure_is_from": "the Materials Project"}, {"formula": "KBi3O5", "space_group": "P2_1/c", "share_of_atoms": 0.2, "formation_energy_eV_per_atom": -1.387, "structure_is_by_analogy": true}], "energy_above_that_mixture_meV_per_atom": 33}, "structure": {"cell": {"a": 10.568, "b": 6.097, "c": 7.579, "beta": 90.79}, "sites": [["K", "2a", 0, 0, 0], ["K", "2a", 0.3301, 0, 0.6608], ["K", "2a", 0.665, 0, 0.317], ["Bi", "2a", 0.3444, 0, 0.1606], ["Pu", "2a", 0.6596, 0, 0.8189], ["Pu", "2a", 0.9921, 0, 0.4985], ["O", "2a", 0.144, 0, 0.3788], ["O", "2a", 0.506, 0, 0.0053], ["O", "2a", 0.8361, 0, 0.624], ["O", "4b", 0.0737, 0.2614, 0.6736], ["O", "4b", 0.2464, 0.2737, 0.9523], ["O", "4b", 0.4195, 0.2552, 0.3297]], "relaxed_in": "r²SCAN", "before_relaxation": {"source": "a calculated one from the Alexandria database", "space_group": "P-3m1", "cell": {"a": 6.11, "c": 7.518}, "sites": [["K", "1a", 0, 0, 0], ["K", "2d", "1/3", "2/3", 0.3396], ["Bi", "1b", 0, 0, 0.5], ["Pu", "2d", "1/3", "2/3", 0.8395], ["O", "3e", 0.5, 0, 0], ["O", "6i", 0.1769, 0.8231, 0.6834]]}}, "notes_on_the_results": {"notes": ["The crystal's relaxation began in space group P-3m1 with 15 atoms in the primitive cell, and didn't keep that symmetry.", "Through its 6 O, Bi shares corners with 6 Pu. Through its 6 O, each Pu shares corners with 3 Bi and 3 Pu (Pu–O–Pu 172 to 175°). That count leaves out K.", "The formation energy is relative to bcc K, rhombohedral Bi, distorted δ-Pu (not its usual form, antiferromagnetic in r²SCAN, unlike the real metal) and O₂ molecules.", "The starting structure's symmetry leaves electrons in a partly filled degenerate level, so strains that split it were tried too, and led to this state.", "Spin–orbit coupling, which the search of orders leaves out, splits an f shell's levels by itself, so the real crystal may gain nothing by distorting.", "Spin–orbit coupling changes the gap by at most a third, and on average narrows the direct gaps by under a third of the least one, so the bands are taken not to be inverted by it."]}, "run_times": {"relaxation_and_ground_state": ["The learned potential PET-OMat, first guess at the structure, which DFT may not use (15 atoms): 14 s on 4 vCPUs (Intel Xeon).", "r²SCAN single point, 5 runs (15 atoms): from 11 s (144 k-points, light settings) to 67 s (144 k-points, spin-polarised, light settings) on 4 vCPUs (Intel Xeon), summing to 2.6 min.", "r²SCAN single point, 40 runs (spin-polarised): from 18 s (15 atoms, 36 k-points) to 6.3 min (30 atoms, 72 k-points, light settings) on 16 vCPUs, summing to 58 min.", "r²SCAN relaxation, 6 runs (spin-polarised): from 74 s (15 atoms, 144 k-points, 6 steps) to 3.9 min (15 atoms, 90 k-points, 10 steps) on 16 vCPUs, summing to 17 min.", "r²SCAN relaxation, unconverged (15 atoms, 90 k-points, spin-polarised, 30 steps): 11 min on 16 vCPUs (AMD EPYC).", "r²SCAN single point with band energies, 3 runs (30 atoms, spin-polarised): from 1.8 min (30 k-points, bands at 14 k-points) to 4.9 min (72 k-points, bands at 106 k-points) on 16 vCPUs (Intel Xeon), summing to 9.0 min.", "r²SCAN+SOC single point with band energies, 2 runs (30 atoms, 30 k-points): 7.9 min (bands at 14 k-points) and 59 min (with a search for the band edges over many further k-points) on 16 vCPUs (Intel Xeon).", "Together these used 44 vCPU-hours."]}}